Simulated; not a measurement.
{"formula": "Sr6N3H2Br", "space_group": "P-3m1", "property": "spin–orbit splittings at the band edges", "method": {"name": "r²SCAN with spin–orbit coupling", "program": "dft", "known_error": "In our tests on 11 semiconductors with no atom heavier than tellurium, r²SCAN's split-off energies were typically 5% under the measured ones (in Carrier and Wei, arXiv:cond-mat/0403409), while its gaps are usually too narrow, and its spin splittings have had only one test against measurement (Sakano et al., arXiv:1205.3005)."}, "notes": ["The bands, and so the gap, were made self-consistent with spin–orbit coupling, with no atom moved.", "The crystal has an inversion, which with time reversal keeps every level twofold, so no band's spins are split.", "The remaining notes are on the crystal's structure and ground state.", "The gap in r²SCAN is typically 20 to 30% too narrow, by our tests."], "values": {"r²SCAN_gap_without_the_coupling_eV": 2.21, "r²SCAN_gap_with_the_coupling_eV": 2.2, "valence_top_at": "M", "conduction_bottom_at": "M", "valence_spin_splitting_meV": 0, "valence_spin_splitting_coefficient_α_eV_Å": 0, "conduction_spin_splitting_meV": 0, "conduction_spin_splitting_coefficient_α_eV_Å": 0}, "structure": {"cell": {"a": 3.852, "c": 19.945}, "sites": [["Sr", "2c", 0, 0, 0.2465], ["Sr", "2d", "1/3", "2/3", 0.0676], ["Sr", "2d", "1/3", "2/3", 0.6183], ["N", "1a", 0, 0, 0], ["N", "2d", "1/3", "2/3", 0.3142], ["H", "2d", "1/3", "2/3", 0.8429], ["Br", "1b", 0, 0, 0.5]], "relaxed_in": "r²SCAN", "starting_structure": "a calculated one, made by putting other elements into a structure from the Materials Project or the Crystallography Open Database and relaxing it with the learned potential PET-OMat"}, "ground_state": {"method": "r²SCAN", "program": "dft", "energy_above_hull_meV_per_atom": 4, "magnetic_order": "none"}, "notes_on_the_results": {"notes": ["Without the coupling, neither edge is a threefold level that lies clear of the other bands, so no split-off energy is given."]}, "run_times": {"this_property": ["r²SCAN+SOC single point with band energies (12 atoms, 36 k-points, with a search for the band edges over many further k-points): 20 s on 16 vCPUs (Intel Xeon)."]}}